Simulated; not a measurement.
{"formula": "Ba4RhO6", "space_group": "R-3c", "property": "band gap and magnetic moments under pressure", "method": {"name": "r²SCAN, from cells of slightly less and more volume with the shape and atoms relaxed, at 0 K", "program": "dft", "known_error": "In our tests of r²SCAN on nine mostly stiff crystals without moments, the gap's dE/d ln V was on average 1.0 eV from the measured one and its dE/dP 7 meV per GPa, though a soft crystal's error per GPa can be many times that, and those tests say nothing of a magnet's slopes."}, "notes": ["The remaining notes are on the crystal's structure and ground state.", "r²SCAN can choose the wrong magnetic order, or give one to a crystal that really has none."], "caution": "Some of these results are doubtful; see the notes after them.", "structure": {"cell": {"a": 10.223, "c": 12.652}, "sites": [["Ba", "6a", 0, 0, 0.25], ["Ba", "18e", 0.3691, 0, 0.25], ["Rh", "6b", 0, 0, 0], ["O", "36f", 0.0219, 0.176, 0.4064]], "relaxed_in": "r²SCAN", "starting_structure": "a calculated one from the Alexandria database"}, "values": {"gap_slope_with_pressure_meV_per_GPa": -10.7, "gap_slope_with_log_volume_eV": 0.91, "least_direct_gap_slope_with_log_volume_eV": 0.77, "log_moment_slope_with_log_volume": 0.32, "hydrostatic_bulk_modulus_GPa": 85.3}, "ground_state": {"method": "r²SCAN", "program": "dft", "energy_above_hull_meV_per_atom": 0, "band_gap_eV": 0.22, "magnetic_order": "antiferromagnetic"}, "notes_on_the_results": {"notes": ["With 1% less and more volume (steps of 0.01 in ln V), and the shape and atoms relaxed, in the same magnetic order, the pressure changes by +0.88 and −0.83 GPa, which is a bulk modulus of 85.3 GPa. Each 1% of volume changes a by 0.36% and c by 0.28%.", "The r²SCAN gap changes by −9 meV when squeezed and by +9 meV when stretched, so dE/d ln V is 0.91 eV and dE/dP is −10.7 meV per GPa.", "The least direct gap changes by −8 meV when squeezed and by +7 meV when stretched, so its dE/d ln V is 0.77 eV and its dE/dP is −9.0 meV per GPa.", "The integral of the spin density's size, which is 0.10 μB per atom, changes by −0.33% when squeezed and by +0.31% when stretched, so d ln m/d ln V is 0.32.", "A slope of under 1 eV in the volume is within the method's error, so even its sign is unsure.", "The remaining notes are on the crystal's structure and ground state.", "A distortion to a lower symmetry strains the crystal by up to 0.5% and shifts atoms by up to 0.05 Å, which is averaged out in the structure that is given.", "Without a U, the gap in r²SCAN of a compound with moments on an open d shell can be several times too narrow.", "The ground state leaves out spin–orbit coupling, which is strong on Rh, and can change or remove the moments, and with them the order and any gap."]}, "run_times": {"this_property": ["r²SCAN relaxation in a fixed cell, 7 runs (44 atoms, 54 k-points, spin-polarised): from 52 s (1 step) to 2.1 min (6 steps) on 16 vCPUs, summing to 12 min.", "r²SCAN single point with band energies, 3 runs (44 atoms, 54 k-points, spin-polarised): from 2.0 min (bands at 74 k-points) to 2.5 min (bands at 77 k-points) on 16 vCPUs (AMD EPYC), summing to 6.5 min.", "Together these used 4.8 vCPU-hours."]}}